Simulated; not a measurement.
{"formula": "Ni9Sn2Sb", "space_group": "P4/mmm", "property": "relaxed structure and formation energy", "method": {"name": "r²SCAN", "program": "dft", "known_error": "On alloys and other crystals with few anions or none in our tests, it missed measured formation enthalpies by 0.05 eV per atom and volumes by 1.5% on average. Its competing phases and elements may have used any of our builds. Put on one zero, their energies agreed within 0.13 meV per atom in nine of ten, but about one magnetic run in fifty ended in another state."}, "notes": ["A learned potential took the relaxation's first steps, and DFT finished it. No distortion of lower symmetry was looked for, except any that an order of spins or orbitals brings, so the crystal may be unstable against one.", "The values with spin–orbit coupling rest on a further run, with no atom moved. All the others leave it out.", "The hull is built from a list of measured and predicted phases of these elements, in the same method. Most of those were relaxed by a learned potential and then loosely by DFT, which in a few left the potential's cell as it was.", "In our tests the cohesive energies of 22 transition metals missed by 0.4 eV per atom on average, and a compound carries its elements' errors in proportion.", "The states at the Fermi level are averaged over about 0.1 eV.", "A label such as Ni1 counts that element's sites, in the structure's order.", "The formation energy is relative to ferromagnetic fcc Ni, grey Sn and rhombohedral Sb.", "Our list of phases has no other structure of this formula, so none was compared.", "r²SCAN puts grey tin, the reference for Sn, about 0.1 eV per atom too far below white tin, the metal (against the real difference in Mehl et al., arXiv:2010.07168). So a metal's formation energy can be about 0.1 eV too high for each Sn atom, as our fit to measured intermetallics also finds, with a wide scatter. That changes its energy above the hull only where elemental Sn is a competing phase."], "structure": {"cell": {"a": 3.688, "c": 11.066}, "sites": [["Ni", "1a", 0, 0, 0], ["Ni", "2e", 0, 0.5, 0.5], ["Ni", "2g", 0, 0, 0.3319], ["Ni", "4i", 0, 0.5, 0.1653], ["Sn", "2h", 0.5, 0.5, 0.3342], ["Sb", "1c", 0.5, 0.5, 0]], "relaxed_in": "r²SCAN", "before_relaxation": {"source": "a calculated one from the Alexandria database", "space_group": "P4/mmm", "cell": {"a": 3.731, "c": 11.195}, "sites": [["Ni", "1a", 0, 0, 0], ["Ni", "2e", 0, 0.5, 0.5], ["Ni", "2g", 0, 0, 0.3322], ["Ni", "4i", 0, 0.5, 0.1654], ["Sn", "2h", 0.5, 0.5, 0.334], ["Sb", "1c", 0.5, 0.5, 0]]}}, "values": {"formation_energy_eV_per_atom": -0.125, "energy_above_hull_meV_per_atom": 7, "cohesive_energy_eV_per_atom": 4.37, "band_gap_eV": 0.0, "states_at_fermi_level_per_eV_per_atom": 0.32, "unenhanced_sommerfeld_coefficient_mJ_per_K2_per_mol_of_atoms": 0.74, "density_g_per_cm3": 9.79, "volume_Å3_per_atom": 12.54, "magnetic_order": "none", "formation_energy_with_spin_orbit_eV_per_atom": -0.123, "band_gap_with_spin_orbit_eV": 0.0, "states_at_fermi_level_with_spin_orbit_per_eV_per_atom": 0.32, "dimensions_of_bonding": 3, "is_polar": false, "nearest_neighbours_Å": {"Ni–Ni": 2.6, "Ni–Sb": 2.6, "Ni–Sn": 2.6}, "neighbours": {"Ni1": "8 Ni at 2.60 Å and 4 Sb at 2.61 Å [cuboctahedron]", "Ni2": "4 Sn at 2.60 Å and 8 Ni (4 at 2.61 and 4 at 2.62 Å) [cuboctahedron]", "Ni3": "8 Ni (4 at 2.61 and 4 at 2.62 Å) and 4 Sn at 2.61 Å [cuboctahedron]", "Ni4": "8 Ni (2 at 2.60 and 6 at 2.61 Å), 2 Sb at 2.60 Å and 2 Sn at 2.63 Å [cuboctahedron]", "Sn": "12 Ni (4 at 2.60, 4 at 2.61 and 4 at 2.63 Å) [cuboctahedron]", "Sb": "12 Ni (8 at 2.60 and 4 at 2.61 Å) [cuboctahedron]"}, "shortest_distances_of_other_pairs_Å": {"Sn–Sn": 3.67, "Sb–Sb": 3.69, "Sn–Sb": 3.7}, "lowest_mixture_of_other_formulas": [{"formula": "Ni3Sn2", "space_group": "Pnma", "share_of_atoms": 0.417, "formation_energy_eV_per_atom": -0.215, "structure_is_from": "the Materials Project"}, {"formula": "Ni", "share_of_atoms": 0.417}, {"formula": "NiSb", "space_group": "P6_3/mmc", "share_of_atoms": 0.167, "formation_energy_eV_per_atom": -0.255, "structure_is_from": "the Materials Project"}], "energy_above_that_mixture_meV_per_atom": 7}, "notes_on_the_results": {"notes": ["The relaxed crystal is itself among the listed phases, one from Alexandria.", "No lower state came from starting with parallel spins."]}, "run_times": {"relaxation_and_ground_state": ["The learned potential PET-OMat, first guess at the structure, which DFT may not use (12 atoms): 15 s on 4 vCPUs (Intel Xeon).", "r²SCAN single point, 5 runs (12 atoms): from 10 s (196 k-points, light settings) to 22 s (588 k-points) on 4 vCPUs (AMD EPYC), summing to 81 s.", "r²SCAN relaxation (12 atoms, 256 k-points, 5 steps): 11 s on 16 vCPUs (AMD EPYC).", "r²SCAN single point with band energies (12 atoms, 288 k-points, bands at 149 k-points): 11 s on 16 vCPUs (AMD EPYC).", "r²SCAN single point with density of states (12 atoms, 128 k-points, 1,024-point k-mesh for the density of states): 21 s on 4 vCPUs (AMD EPYC).", "r²SCAN+SOC single point with density of states (12 atoms, 128 k-points, 1,024-point k-mesh for the density of states): 36 s on 16 vCPUs (AMD EPYC).", "Together these used 23 vCPU-minutes."]}}